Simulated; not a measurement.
{"fragment": "SiH2I", "formula": "SiH2I", "covered_by": "CO*, 12 in the cell, or 9.7 a nm²", "face": "tetragonal MoSi₂(112)", "about": "Part of a network of reactions for the thermal atomic layer deposition of MoSi2 on itself. The slab was cut from the crystal at rev-vdW-DF2's lattice (a = 3.215, c = 7.867 Å), and is 8.3 Å thick, with its lowest 57% of atoms held and Si outermost. In rev-vdW-DF2 it had the lowest surface energy of 19 endings of 9 low-index faces that aren't polar, each in its smallest cell, at chemical potentials midway between those of the film's equilibria with its two neighbouring solids. In rev-vdW-DF2's tests of this slab with Cl, CO and an adatom, a finer k-mesh than the energies' moved an energy of adsorption by up to 0.02 eV (1.8%), a wider cell (where the site was the same) by 0.03 eV (2.3%), and more held layers by 0.09 eV (7.4%), where the percentages are of those energies' mean size. Its outer atoms shift off their symmetric places, in patterns that lie within 0.02 eV a cell of one another. The film is taken to be this form of the crystal, though it may grow in another, or be amorphous.", "method": "Plane-wave PAW DFT in our DFT code. rev-vdW-DF2 made the structures and vibrations, from starts that learned potentials proposed, and r²SCAN+rVV10, optB88-vdW and RPBE are single points on those structures. optB88-vdW is close kin to rev-vdW-DF2, so their agreement shows little. RPBE has no dispersion, so it binds large fragments too weakly, to the slab and to each other. A star marks what is adsorbed. Energies are electronic, with no zero-point energy unless they say so. PET-MAD ran with D3 dispersion. The slab is Mo24Si60, with its lowest 48 atoms held, in a cell of 1.24 nm² by 27.5 Å, with a dipole correction. Its k-mesh is 2×2 shifted for structures and 3×3 for energies, which are extrapolated from a Gaussian smearing of 0.2 eV. Each energy had a search for lower electronic states. rev-vdW-DF2's also tested for a magnet, and the other methods have spin only where it found one. In a bond or a structure the slab's atoms are marked (s) and the layer's (l), and z is from the slab's highest atom under the layer alone. Atoms count as bonded within 1.22 times the sum of their covalent radii plus 0.1 Å, and hollows of different stacking aren't told apart. Wavenumbers are with the slab held still, so by the reduced mass the stretch of a bond to one of its atoms is too low, by up to about half where that atom is much the lighter. The layer is held still too, so the stretch of a heavy atom's bond to one of its light atoms can be several times too low. The layer's copies are spectators, and whatever the equation names is added to them. Every structure has that same count, which stay whole on the slab but are arranged anew, and its energy is taken against the layer alone, as its own search arranged it, which needn't be the lowest way. What is added can squeeze the spectators into the rest of a small cell, which can cost more than on a wide face at this coverage. Only a metal atom that is added, bare or in a complex, may bond to spectators, and not if one of its ligands is their like. Any other bond to one counts as another species, and so as another step. Whether such a layer would form, or last at a process's temperature, isn't tested here.", "the_layer_alone_in_rev-vdW-DF2": {"copies_by_their_bonds": {"C to 2 Si": 5, "C to 1 Mo": 3, "C to 1 Mo and 1 Si": 2, "C to 2 Si; O to 1 Si": 1, "C to 1 Si": 1}, "it_rebuilds_the_face": "It moves atoms of the slab by up to about 1.7 Å."}, "known_errors": ["Against 9 binding energies of H, O and small molecules on Ru, Rh and Ir, derived from measurements, the mean absolute error was 0.33 eV (29% of the mean size) in rev-vdW-DF2, 0.49 (43%) in r²SCAN+rVV10, 0.33 (29%) in optB88-vdW and 0.29 (25%) in RPBE. In rev-vdW-DF2, all of them were too strong. RPBE's error is mostly that of NH₃ and two alkanes, which it binds too weakly or not at all. In rev-vdW-DF2, 7 differences between them of over 0.2 eV (0.61 on average) were 25% off, and 100% had the right sign. So rev-vdW-DF2 missed our pass mark (0.2 eV and 25%, with differences under 50% off and 85% right in sign). Trends between faces are barely tested. No measured case had a halogen, a precursor or a large ligand, or was on Mo or a compound.", "That check is of clean faces. Among spectators only two values were checked, water's binding among O on Ru and CO's barrier to burning among O on Rh (with 0.44 of a layer, against the measured 0.5), and the mean absolute error was 0.18 eV (20% of the mean size) in rev-vdW-DF2, 0.33 (37%) in r²SCAN+rVV10, 0.18 (21%) in optB88-vdW and 0.27 (30%) in RPBE. These are too few for a pass.", "A lower arrangement may exist. A fragment that is no step's reactant has seldom had such a start.", "Of 161 random states and tops on covered faces, a search twice as long from another seed found one lower by over 0.1 eV for 29 (18%), by 1.12 eV at most, and only a higher one for 25. It found one for 1 of the 2 that had none.", "In 14 random cases with no spin in the narrower cells, VASP's r²SCAN+rVV10 gave the saddles' heights over their two ends within 0.008 eV of this program's on average (1.0% of their mean size), and 0.04 eV at worst."], "search": "The learned potential PET-MAD relaxed 124 starts, and then 64 changes to the lowest. Some were set aside, as two spectators came within bonding distance (38 starts); it bonded to a spectator (36 starts); a spectator rose out of contact with the slab (7 starts); it broke up (1 start); one of the slab's atoms left its site (1 start). Another learned potential relaxed the lowest again. DFT relaxed 5 of the proposed structures.", "reaction": "SiH4(g) + HI(g) → SiH2I* + 1.5 H2(g)", "its_energy_eV": {"covered": {"r²SCAN+rVV10": -1.42, "optB88-vdW": -1.36, "RPBE": 0.22, "signs": "differ, but only by RPBE's"}, "clean": {"rev-vdW-DF2": -1.71, "r²SCAN+rVV10": -1.82, "optB88-vdW": -1.77, "RPBE": -1.13}}, "rise_from_the_clean_face_eV": {"r²SCAN+rVV10": 0.4, "optB88-vdW": 0.41, "RPBE": 1.35, "signs": "agree"}, "in_rev-vdW-DF2": {"bonded": "Si to 1 Si", "bonded_on_the_clean_face": "Si to 1 Si", "bonds_to_the_slab_Å": {"Si1–Si(s)": [2.39]}, "own_bonds_Å": {"Si1–H2": 1.49, "Si1–H3": 1.48, "Si1–I4": 2.46}, "bader_charge_e": 0.19, "bader_charges_e": {"Si1": 1.86, "H2": -0.61, "H3": -0.59, "I4": -0.47}, "work_function_eV": {"the_layer_alone": 6.0, "with_it": 5.73}, "wavenumbers_cm-1": "20 37 58 166 270 354 489 619 720 912 2183 2209", "to_the_nearest_spectators_Å": ["H2–O(l) 2.53", "H3–O(l) 2.79", "Si1–O(l) 3.13"], "structure_Å": "Si1 0.00 0.00 2.11; H2 0.45 1.41 2.20; H3 -1.44 -0.11 2.46; I4 1.36 -1.31 3.69; Si(s) 0.67 -0.71 -0.07; O(l) 0.99 3.85 1.79; O(l) -3.97 0.47 1.44; O(l) -1.94 -2.37 1.45"}, "doubts": ["Some of these results are doubtful; see the notes after them."], "notes_on_the_results": {"doubts": ["SiH2I*, with the layer, moves an atom of the slab by about 1.73 Å, so it doesn't simply lie on the face as that was cut.", "In rev-vdW-DF2 4 of 5 starts of SiH2I* didn't stay as they were. The lowest of those moved an atom of the surface by 2.6 Å, 0.57 eV below the given state, which may be short-lived."]}, "run_times": ["a search for a fragment's layers with the learned potential PET-MAD (128 atoms): 5,764 s on 16 vCPUs (AMD EPYC).", "anneals by molecular dynamics, and relaxations with a learned potential, and not DFT (108 atoms): 107 s on one shared H100.", "relaxations with a learned potential, and not DFT, 2 runs (108 to 112 atoms): 2 s each on one shared H100.", "rev-vdW-DF2 relaxation of a slab in our DFT code, 10 runs (108 to 112 atoms): 131 to 354 s each on 16 vCPUs (AMD EPYC, Intel Xeon).", "rev-vdW-DF2 single point on a slab in our DFT code, with a search for lower electronic states, 4 runs (108 to 112 atoms): 24 to 604 s each on 16 vCPUs (AMD EPYC, Intel Xeon).", "a search for a fragment's poses with the learned potential PET-MAD (88 atoms): 178 s on 16 vCPUs (AMD EPYC).", "a search for a fragment's poses among spectators with the learned potential PET-MAD (112 atoms): 994 s on 16 vCPUs (Intel Xeon).", "r²SCAN+rVV10 single point on a slab in our DFT code, with a search for lower electronic states, 2 runs (108 to 112 atoms): 128 to 154 s each on 16 vCPUs (AMD EPYC).", "optB88-vdW single point on a slab in our DFT code, with a search for lower electronic states, 2 runs (108 to 112 atoms): 88 to 142 s each on 16 vCPUs (Intel Xeon).", "RPBE single point on a slab in our DFT code, with a search for lower electronic states, 2 runs (108 to 112 atoms): 45 to 86 s each on 16 vCPUs (AMD EPYC, Intel Xeon).", "rev-vdW-DF2 force constants of an adsorbate by finite differences in our DFT code (112 atoms): 353 s on 16 vCPUs (AMD EPYC)."]}